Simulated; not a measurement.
{"formula": "GeS2", "space_group": "Fdd2", "property": "relaxed structure and ground state", "method": {"name": "r²SCAN+D4", "program": "dft", "in_general": "The crystal is relaxed with density functional theory in a plane-wave PAW code, using r²SCAN+D4, with spin. That is r²SCAN, a meta-GGA functional, with the D4 correction for dispersion forces. DFT starts from a learned potential's guess (PET-MAD or PET-OMat) where that lies near the starting structure, and from the starting structure too where the guess goes far. A few collinear magnetic orders are tried wherever a moment survives, and the relaxation keeps the starting symmetry unless such an order lowers it. All this is at 0 K, for perfectly ordered crystals, without zero-point energy, spin–orbit coupling or a Hubbard U. D4 adds an attraction between pairs of atoms, whose strength goes by their elements, their numbers of neighbours and their estimated charges, and a term for triples. For many elements the pairs' strength can change abruptly with the number of neighbours, which put steps of up to 40 meV per atom in the energies of their measured crystals as we scaled the cells. Such steps turned up with Be, Na, Mg, K, Ca, Cr, Mn, Fe, Co, Ni, Rb, Sr, Tc, Ru, Pd, In, Sn, Cs, Ba, Eu, Re, Os, Tl and Pb, though seldom with some of them. Smaller ones, of up to about 7 meV per atom, also turned up with some of the other elements, most often Mo and W."}, "values": {"volume_Å3_per_atom": 25.55, "density_g_per_cm3": 2.96, "formation_energy_eV_per_atom": -0.397, "band_gap_eV": 2.76, "least_direct_gap_eV": 2.86, "magnetic_order": "none"}, "structure": {"cell": {"a": 11.759, "b": 22.551, "c": 6.937}, "sites": [["Ge", "8a", 0, 0, 0], ["Ge", "16b", 0.1235, 0.1126, 0.2653], ["S", "16b", 0.0499, 0.4259, 0.3048], ["S", "16b", 0.0605, 0.3715, 0.8143], ["S", "16b", 0.0912, 0.2716, 0.4108]], "relaxed_in": "r²SCAN+D4", "starting_structure": "a calculated one from the Materials Project", "before_relaxation": {"space_group": "Fdd2", "cell": {"a": 11.668, "b": 22.674, "c": 7.262}, "sites": [["Ge", "8a", 0, 0, 0], ["Ge", "16b", 0.1211, 0.1128, 0.2565], ["S", "16b", 0.0483, 0.4265, 0.3112], ["S", "16b", 0.0655, 0.3714, 0.795], ["S", "16b", 0.0912, 0.2724, 0.4061]]}}, "notes_on_the_results": {"notes": ["Relaxed GeS₂: space group Fdd2, 18 atoms in the primitive cell, 25.55 Å³ per atom, 2.96 g/cm³", "Neighbours: Ge1 has 4 S at 2.23 Å [GeS₄ tetrahedron, angles 104 to 120°]. Ge2 has 4 S (3 at 2.22 and 1 at 2.23 Å) [GeS₄ tetrahedron, angles 101 to 114°]. S1 has 2 Ge at 2.23 Å (101° apart). S2 has 2 Ge at 2.22 Å (102° apart). S3 has 2 Ge at 2.22 and 2.23 Å (102° apart). The shortest Ge–Ge distance is 3.44 Å.", "Formation energy: −0.397 eV per atom, from Ge (space group Fd-3m) and orthorhombic S₈ (space group Fddd).", "Magnetism: no moments survive from a start with parallel spins.", "Band gap (r²SCAN+D4): 2.76 eV, indirect, from a point near k = (1, 1, 0.22) to a point near k = (0, 0.48, 0.15). The least direct gap is 2.86 eV, at a point near k = (0, 0.25, 0.2). Here k is in the reciprocal axes of the conventional cell."]}, "run_times": {"this_calculation": ["The learned potential PET-MAD, first guess at the structure, which DFT may not use (18 atoms): 12 s on 4 vCPUs (AMD EPYC).", "r²SCAN+D4 single point, 2 runs (18 atoms): 19 s (96 k-points) and 24 s (20 k-points, spin-polarised) on 4 vCPUs (AMD EPYC).", "r²SCAN+D4 relaxation (18 atoms, 20 k-points, 6 steps): 23 s on 4 vCPUs (AMD EPYC).", "r²SCAN+D4 single point with band energies, 3 runs (18 atoms, 20 k-points): from 7 s (bands at 30 k-points) to 10 s (bands at 55 k-points) on 16 vCPUs (AMD EPYC), summing to 25 s.", "r²SCAN+D4 single point with band energies (18 atoms, 20 k-points, bands at 10 k-points): 20 s on 4 vCPUs (AMD EPYC).", "Together these used 13 vCPU-minutes."]}}